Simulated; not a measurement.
{"formula": "Sr2Au3Al5", "space_group": "Ibam", "property": "Mössbauer parameters", "of": {"nucleus": "197Au"}, "method": {"name": "r²SCAN", "program": "dft", "known_error": "Those of linear gold(I) were 11 to 38% too small, and those of square-planar gold(III) up to 1.9 mm/s off, most of all where the measured one is near zero."}, "notes": ["Spin–orbit coupling is left out, which can move the gradients at and beside Au. In our tests it moved some heavy elements' by next to nothing, and Bi's in Bi₂Se₃ by over half.", "The line was fitted to shifts from −1.47 to +2.45 mm/s, so one outside that range may be further off."], "caution": "Some of these results are doubtful; see the notes after them.", "values": {"sites": {"Au1": {"isomer_shift_mm_per_s": null, "quadrupole_splitting_mm_per_s": null}, "Au2": {"isomer_shift_mm_per_s": null, "quadrupole_splitting_mm_per_s": -0.61, "Vzz_1e21_V_per_m2": -5.5, "asymmetry": 0.52, "Vzz_axis": "at 37° to its shortest bond (to Al)"}}}, "structure": {"cell": {"a": 10.969, "b": 12.367, "c": 6.259}, "sites": [["Sr", "8j", 0.2452, 0.3711, 0], ["Au", "4a", 0, 0, 0.25], ["Au", "8j", 0.1278, 0.6256, 0], ["Al", "4b", 0.5, 0, 0.25], ["Al", "8g", 0, 0.2482, 0.25], ["Al", "8j", 0.1368, 0.1159, 0]], "relaxed_in": "r²SCAN", "starting_structure": "a calculated one from the Alexandria database"}, "ground_state": {"method": "r²SCAN", "program": "dft", "energy_above_hull_meV_per_atom": 4, "magnetic_order": "none"}, "notes_on_the_results": {"notes": ["The parameters are for atoms at rest. Velocities are for the γ ray of 77.3 keV. The splitting has the sign of eQVzz, for the ground level's tabulated quadrupole moment Q of +547 mb (Stone, IAEA, INDC(NDS)-0833, 2021). A site's number counts its element's sites in the structure's order.", "At Au1 the isomer shift comes out as +3.94 mm/s.", "At Au1 the quadrupole splitting comes out as 0.57 mm/s in size. That isn't given as a value, since a coarser mesh of k-points changes it by 0.17 mm/s.", "At Au2 the isomer shift comes out as +5.42 mm/s.", "At Au2, a coarser mesh of k-points changes the quadrupole splitting by 0.03 mm/s.", "By Löwdin's projections in the DFT code, Au2's d orbitals hold 9.55 electrons, and dxy + dx²−y² − (dxz + dyz)/2 − dz² is 0.00, with z along the axis of Vzz. These counts move charge from anions to cations, so they compare only between sites with like neighbours, and to about 0.03 electron. A positive imbalance makes Vzz more positive, but uneven p orbitals, which aren't counted, often outweigh it.", "The isomer shift is against a source in Pt, from the density at the nucleus by a straight line that is fitted to the measured shifts of 12 sites. It misses those by nearly a fifth of their range, so the shift isn't given as a value."]}, "run_times": {"this_property": ["r²SCAN single point with electric field gradients (20 atoms, 500 k-points): 57 s on 4 vCPUs (AMD EPYC).", "r²SCAN single point with electric field gradients on a coarser k-mesh as a check (20 atoms, 256 k-points): 2.0 min on 4 vCPUs (Intel Xeon).", "r²SCAN single point (20 atoms, 256 k-points): 20 s on 16 vCPUs (AMD EPYC).", "Together these used 17 vCPU-minutes."]}}